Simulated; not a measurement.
{"formula": "Sr4CdF10", "space_group": "I4/m", "property": "band gap", "method": {"name": "HSE06, without phonons or spin–orbit coupling, but for the values that name the coupling", "program": "dft"}, "notes": ["Coordinates of k are in the reciprocal axes of the conventional cell."], "values": {"band_gap_eV": 7.53, "gap_type": "indirect", "valence_top_at": "zone-boundary point k = (1, 0, 0)", "conduction_bottom_at": "Γ", "least_direct_gap_eV": 7.58, "least_direct_gap_at": "Γ", "band_gap_with_spin_orbit_eV": 7.51}, "structure": {"cell": {"a": 9.024, "c": 5.714}, "sites": [["Sr", "8h", 0.2024, 0.3993, 0], ["Cd", "2a", 0, 0, 0], ["F", "4d", 0, 0.5, 0.25], ["F", "16i", 0.0972, 0.1931, 0.2408]], "relaxed_in": "r²SCAN", "starting_structure": "a calculated one from the Alexandria database"}, "ground_state": {"method": "r²SCAN", "program": "dft", "energy_above_hull_meV_per_atom": 14, "band_gap_eV": 6.11, "magnetic_order": "none"}, "notes_on_the_results": {"notes": ["The gap with spin–orbit coupling is HSE06's, less the 0.02 eV that the coupling takes from the gap in r²SCAN on this structure."], "on_the_method": {"known_error": "In our tests on 19 halides to which it gave over 6 eV, HSE06 was 2 eV narrower than the measured gap on average."}}, "run_times": {"this_property": ["HSE06 single point with band energies (15 atoms, 24 k-points, bands at 1 k-point): 12 s on 16 vCPUs (Intel Xeon).", "r²SCAN+SOC single point with band energies (15 atoms, 45 k-points, with a search for the band edges over many further k-points): 16 s on 16 vCPUs (Intel Xeon).", "Together these used 7.5 vCPU-minutes.", "Of these, the runs added for a study of the band edges with spin–orbit coupling (methods run: r²SCAN+SOC) used 4.3 vCPU-minutes.", "A calculation may also rest on runs that weren't added for it."]}}